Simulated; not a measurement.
{"formula": "Rb2KNiF6", "space_group": "I4/mmm", "property": "electronic permittivity and Born charges", "method": {"name": "HSE06 perturbation theory, with the ions held, on the structure from r²SCAN+U (U = 2.4 eV on Ni), in its magnetic order", "program": "dft", "known_error": "In our tests of HSE06 on 15 magnetic insulators, beside four in which it gave no value or didn't finish, the electronic permittivity was typically 6% from the measured one, and no crystal's mean error was much over 10%, except in two compounds of Eu, whose values were 20 and 51% too high."}, "notes": ["The indices and the reflectance, at normal incidence, hold well below the gap and above the vibrations, and the polarisability is by Clausius and Mossotti's relation. A single permittivity is a mean over directions, and the single index and the reflectance follow from the mean electronic permittivity. The principal indices are listed lowest first, and the birefringence is their spread.", "Tensors have x along a and y in the plane of a and b, and a Born tensor is that of the atom at its site's listed position, with a row for each direction of the field. An element's sites are numbered in the structure's order.", "The structure's stability wasn't tested in HSE06.", "The remaining notes are on the crystal's structure and ground state.", "In our tests on five chlorides and bromides, the gap in r²SCAN with a U was up to 1.5 eV too narrow. We have tested no fluoride, whose gap may be several eV too narrow.", "r²SCAN+U can choose the wrong magnetic order, or give one to a crystal that really has none.", "With a U, an order of the d orbitals can distort a crystal far more than it really does."], "caution": "Some of these results are doubtful; see the notes after them.", "structure": {"cell": {"a": 6.234, "c": 8.538}, "sites": [["Rb", "4d", 0, 0.5, 0.25], ["K", "2a", 0, 0, 0], ["Ni", "2b", 0, 0, 0.5], ["F", "4e", 0, 0, 0.2912], ["F", "8h", 0.2823, 0.2823, 0]], "relaxed_in": "r²SCAN+U (U = 2.4 eV on Ni)", "starting_structure": "a calculated one from the Materials Project"}, "values": {"electronic_permittivity": 2.21, "refractive_index": 1.49, "principal_refractive_indices": [1.478, 1.478, 1.499], "birefringence": 0.021, "reflectance_below_the_gap": 0.038, "electronic_polarisability_Å3_per_formula_unit": 11.4, "electronic_permittivity_tensor": [[2.18, 0, 0], [0, 2.18, 0], [0, 0, 2.25]], "born_charges_e": [{"site": "Rb", "mean": 1.23, "tensor": [[1.22, 0, 0], [0, 1.22, 0], [0, 0, 1.26]]}, {"site": "K", "mean": 1.3, "tensor": [[1.3, 0, 0], [0, 1.3, 0], [0, 0, 1.31]]}, {"site": "Ni", "mean": 2.44, "tensor": [[2.39, 0, 0], [0, 2.39, 0], [0, 0, 2.53]]}, {"site": "F1", "mean": -0.96, "tensor": [[-0.61, 0, 0], [0, -0.61, 0], [0, 0, -1.67]]}, {"site": "F2", "mean": -1.07, "tensor": [[-1.23, -0.38, 0], [-0.38, -1.23, 0], [0, 0, -0.75]]}]}, "ground_state": {"method": "r²SCAN+U", "program": "dft", "energy_above_hull_meV_per_atom": 0, "magnetic_order": "ferromagnetic", "kind_of_order_is_decided_in_this_method": false}, "notes_on_the_results": {"notes": ["Where the gap without exact exchange is narrow or closed, as it is here, HSE06's electronic permittivity can be far off.", "The remaining notes are on the crystal's structure and ground state.", "The crystal's relaxation began in space group Fm-3m with 10 atoms in the primitive cell, and didn't keep that symmetry.", "The magnetic order is undecided, since the lowest states are too close to rank with confidence."]}, "run_times": {"this_property": ["HSE06 single point (10 atoms, 75 k-points, spin-polarised): 79 s on 16 vCPUs (AMD EPYC).", "HSE06 DFPT permittivity and Born charges with their ground state (10 atoms, 75 k-points, further k-points of its own for the field's response, spin-polarised): 2.1 min on 32 vCPUs (AMD EPYC).", "Together these used 89 vCPU-minutes."]}}